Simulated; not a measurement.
{"formula": "SrMnF4", "space_group": "I4_1/a", "property": "lattice thermal conductivity", "of": {"temperature_K": 300}, "method": {"name": "harmonic phonons by finite displacements in r²SCAN+U", "program": "Our DFT code for the forces and phonopy 4.13 for the interpolation, with our own scripts for the force constants and sums", "known_error": "In our tests of r²SCAN, 11 of 136 crystals with a measured structure had an imaginary mode, and in 7 crystals whose lowest mode was at 20i to 73i cm⁻¹, VASP's lay within 9 cm⁻¹ of it."}, "notes": ["Wavevectors q are in the reciprocal axes of the conventional cell.", "The remaining notes are on the crystal's structure and ground state.", "In our tests on five chlorides and bromides, the gap in r²SCAN with a U was up to 1.5 eV too narrow. We have tested no fluoride, whose gap may be several eV too narrow.", "r²SCAN+U can choose the wrong magnetic order, or give one to a crystal that really has none."], "caution": "Some of these results are doubtful; see the notes after them.", "structure": {"origin_choice": 2, "cell": {"a": 5.546, "c": 11.447}, "sites": [["Sr", "4a", 0, 0.25, 0.125], ["Mn", "4b", 0, 0.25, 0.625], ["F", "16f", 0.1912, 0.004, 0.7203]], "relaxed_in": "r²SCAN+U (U = 1.7 eV on Mn)", "starting_structure": "a calculated one from the Alexandria database"}, "values": {"conductivity_W_per_m_K": null}, "ground_state": {"method": "r²SCAN+U", "program": "our DFT code", "energy_above_hull_meV_per_atom": 30, "magnetic_order": "antiferromagnetic"}, "notes_on_the_results": {"notes": ["No conductivity was calculated, since the Boltzmann equation needs every phonon to be real.", "There are imaginary modes at 2 of the 4 wavevectors that were calculated. The lowest calculated mode is 51i cm⁻¹ at the zone-boundary point q = (0, 0, 1). It has 79% of its kinetic energy on F and 15% on Mn. F moves furthest. So the crystal would distort at 0 K, unless zero-point motion prevents it. Heat can make such a structure stable, which harmonic phonons can't show."]}, "run_times": {"this_property": ["Our DFT code, r²SCAN+U single point, 11 runs (12 atoms, 4×4×4 k-mesh, spin-polarised): 27 to 39 s each on 4 vCPUs (AMD EPYC), summing to 6.4 min.", "Our DFT code, r²SCAN+U single point, 32 runs (24 atoms, 32 k-points, spin-polarised): 16 to 26 s each on 16 vCPUs (AMD EPYC), summing to 12 min.", "Our DFT code, PBEsol+U single point, 2 runs (12 atoms, spin-polarised): 11 s (4×4×4 k-mesh) and 31 s (245 k-points) on 4 vCPUs (AMD EPYC).", "Our DFT code, PBEsol+U relaxation (12 atoms, 4×4×4 k-mesh, spin-polarised, 5 steps): 17 s on 4 vCPUs (AMD EPYC).", "Our DFT code, PBEsol+U single point with band energies (12 atoms, 245 k-points, bands at 50 k-points, spin-polarised): 9 s on 16 vCPUs (AMD EPYC).", "Our DFT code, PBEsol+U single point with band energies (12 atoms, 245 k-points, bands at 7 k-points, spin-polarised): 20 s on 4 vCPUs (AMD EPYC).", "Our DFT code, PBEsol+U DFPT permittivity and Born charges with their ground state (12 atoms, 4×4×4 k-mesh, further k-points of its own for the field's response, spin-polarised): 21 s on 16 vCPUs (AMD EPYC).", "phonopy, phonon spectrum and thermal properties from given force constants (12 atoms): 5 s on 4 vCPUs (AMD EPYC).", "phonopy, phonon density of states from given force constants (12 atoms): 3 s on 4 vCPUs (AMD EPYC).", "Together these used 3.7 vCPU-hours."]}}